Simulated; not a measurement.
{"formula": "BaMn2P2", "space_group": "I4/mmm", "property": "the elastic constants, and the bulk, shear and Young's moduli", "method": {"name": "small strains, starting from the crystal as relaxed in BEEF-vdW", "program": "VASP 6.6.1", "run_in": "BEEF-vdW", "as_run": ["VASP strained the relaxed crystal, in BEEF-vdW."], "in_general": "The cell is strained slightly along each independent direction, its atoms are relaxed, and the elastic constants are read from the stresses, in the ground state's own method and magnetic order. The moduli are Hill's means for a dense polycrystal at 0 K. They say how a perfect crystal gives at first, and nothing of when it yields or breaks. Our DFT code, VASP or ABINIT gives the forces and stresses, and our own scripts fit the constants to them. Outside our DFT code they also relax the atoms, and they correct VASP's stress for its cutoff."}, "notes": ["VASP strained the relaxed crystal, in BEEF-vdW."], "values": {"bulk_modulus_in_GPa": 50, "shear_modulus_in_GPa": 36, "Young's_modulus_in_GPa": 86}, "structure": {"cell": {"a": 4.005, "c": 12.973}, "sites": [["Ba", "2a", 0, 0, 0], ["Mn", "4d", 0, 0.5, 0.25], ["P", "4e", 0, 0, 0.353]], "relaxed_in": "BEEF-vdW", "starting_structure": "a measured one from the Crystallography Open Database"}, "notes_on_the_results": {"notes": ["Elastic constants in GPa (atoms relaxed under strains of about 1%, x along a and y in the plane of a and b): C₁₁ = 114, C₁₂ = 14.5, C₁₃ = 27.4, C₃₃ = 83.8, C₄₄ = 29.7, C₆₆ = 42.1.", "A polycrystal, by Hill's mean: bulk modulus 49.9 GPa, shear modulus 35.6 GPa, Young's modulus 86.4 GPa, Poisson's ratio 0.21."]}, "run_times": {"this_calculation": ["The learned potential PET-OMat, finite-difference Hessian to precondition DFT's relaxation, 5 runs (5 atoms): 9 to 11 s each on 4 vCPUs (AMD EPYC), summing to 51 s.", "VASP, BEEF-vdW relaxation in a fixed cell for the elastic constants, 5 runs (5 atoms, 17×17×17 k-mesh, spin-polarised): from 10 min (3 steps) to 1.7 h (5 steps) on 16 vCPUs, summing to 3.9 h.", "Together these used 63 vCPU-hours."]}}